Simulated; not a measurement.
{"formula": "Cs3Pb2I3Cl4", "space_group": "Immm", "property": "Bader charges", "method": {"name": "r²SCAN+rVV10, with Bader's analysis of the density", "program": "our DFT code", "known_error": "In our tests on over 100 crystals, our DFT code's and VASP's mean charges of an element differed by 0.01 e in the median, and by about 0.3 e at most, in perchlorates, where our DFT code's match a calculation with all the electrons."}, "notes": ["Sites are numbered by element in the order of the structure's list, and are given only where an element's atoms differ by 0.05 e or more.", "A Bader charge is not an oxidation state: in a salt it's usually smaller, and in an alloy it also counts how the atoms share the space.", "Our own script averages the atoms' charges, and gives any maximum of the density on a bond between two like atoms of a non-metal or metalloid to those atoms.", "The values leave out spin–orbit coupling.", "The remaining notes are on the crystal's structure and ground state.", "Without spin–orbit coupling, the gap in r²SCAN+rVV10 of a halide of Tl or Pb is typically about 10% too narrow.", "With spin–orbit coupling a gap in r²SCAN+rVV10 is usually too narrow, so it needn't be nearer the real one than the gap without."], "structure": {"cell": {"a": 5.621, "b": 6.225, "c": 29.997}, "sites": [["Cs", "2a", 0, 0, 0], ["Cs", "4i", 0, 0, 0.186], ["Pb", "4i", 0, 0, 0.3895], ["I", "2c", 0.5, 0.5, 0], ["I", "4j", 0.5, 0, 0.097], ["Cl", "4i", 0, 0, 0.2976], ["Cl", "4j", 0.5, 0, 0.3833]], "relaxed_in": "r²SCAN+rVV10", "starting_structure": "a calculated one from the Alexandria database"}, "values": {"mean_charges_e": {"Cs": 0.87, "Pb": 1.17, "I": -0.65, "Cl": -0.76}, "charges_of_unlike_sites_e": {"I1": -0.69, "I2": -0.62}, "mean_basin_volumes_Å3": {"Cs": 43.1, "Pb": 24.3, "I": 53.5, "Cl": 38.8}}, "ground_state": {"method": "r²SCAN+rVV10", "program": "our DFT code", "energy_above_hull_meV_per_atom": 67, "magnetic_order": "none"}, "notes_on_the_results": {"notes": ["The basins leave out 6% of the cell, where the density is under 0.001 electrons per bohr³."]}, "run_times": {"this_property": ["Our DFT code, r²SCAN+rVV10 single point with Bader charges (12 atoms, 80 k-points): 61 s on 4 vCPUs (Intel Xeon)."]}}